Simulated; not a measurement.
{"formula": "LaAg3Al2", "space_group": "P6/mmm", "property": "phonon-limited electrical resistivity", "method": {"name": "An attempt at harmonic phonons and their coupling to the electrons by linear response in r²SCAN, without spin–orbit coupling, and then at the Boltzmann equation, whose result our own script scales to the converged plasma energy", "program": "dft", "known_error": "In our tests, several metals that have been made had an imaginary phonon in PBEsol, and of the 48 that didn't, three had one in r²SCAN."}, "notes": ["The remaining notes are on the crystal's structure and ground state.", "A real form can lie above another if it is made at high pressure or temperature. DFT can also misrank two forms, as r²SCAN puts rutile above anatase, and hcp Co above bcc."], "caution": "Some of these results are doubtful; see the notes after them.", "values": {"resistivity_300K_microohm_cm": null}, "structure": {"cell": {"a": 5.754, "c": 4.239}, "sites": [["La", "1a", 0, 0, 0], ["Ag", "3g", 0.5, 0, 0.5], ["Al", "2c", "1/3", "2/3", 0]], "relaxed_in": "r²SCAN", "starting_structure": "a calculated one from the Materials Project"}, "ground_state": {"method": "r²SCAN", "program": "dft", "energy_above_hull_meV_per_atom": 85, "magnetic_order": "none"}, "notes_on_the_results": {"notes": ["No value is given. Its phonons are real at the calculated wavevectors but come out imaginary between them, as they do in a crystal that is nearly unstable, or on a mesh that is too coarse. One such is 2.4i meV, which may be a real instability or the interpolation's fault. There were 3 runs, in which the phonons' mesh, the k-points and the Fermi surface's mesh stood for supercells of the following widths. At 11, 34 and 92 Å, some phonons came out imaginary between the calculated wavevectors, and λ was 0.74. At 13, 38 and 94 Å, some phonons came out imaginary between the calculated wavevectors, and λ was 0.79. At 17, 34 and 102 Å, some phonons came out imaginary between the calculated wavevectors. No larger mesh was tried, by our limits on a calculation's memory and time. The last run that gave numbers is the one at 13, 38 and 94 Å.", "The run's numbers follow all the same. They may be far off.", "The DFT code relaxed the crystal again in r²SCAN, where its volume is 0.2% smaller. Linear response gave its harmonic phonons and their coupling to the electrons, on a mesh that stands for a supercell 13 Å wide. The electrons' smearing of 0.4 eV, with which the phonons were calculated, can hide a weak charge-density wave. For the sums over the Fermi surface, the phonons and their coupling were interpolated onto a much denser mesh.", "By the Boltzmann equation, phonons give a perfect crystal 44.2 μΩ cm at 300 K, as the inverse of its mean conductivity. It is 53.3 in the plane of a and b, and 32.9 along c.", "Carriers, in r²SCAN: a plasma energy of 4.44 eV, 0.50 states per eV per atom at the Fermi level, and a root mean square speed of 0.55 × 10⁶ m/s. The plasma energy is a root mean square over directions. It is 4.03 in the plane of a and b, and 5.16 along c.", "Scattering: λ = 0.79, and λ_tr = 0.78 with each collision counted by how much it turns the current. Half of λ_tr comes from phonons under 7.2 meV. The lifetime, by Drude's formula, is 5.62 fs.", "In μΩ cm, the resistivity is 1207 λ_tr over the square of the plasma energy in eV, times 0.98 for how fully 300 K excites the phonons, and times 0.95 for the rest: the current favours the states that scatter least, and the bands change within kT of the Fermi level. With only the temperature and the phonons' excitation changed, as in Ziman's formula, it rises by 0.347% per K at 300 K, and falls to 9.28 μΩ cm at 77 K, where that formula errs high. Half of the resistivity at 77 K comes from phonons under 5.7 meV.", "The mean free path, weighted by the current, is 3.78 nm. A square wire 8 nm wide along c, the best of three directions at right angles, would have 41.1 μΩ cm, if its walls scatter every electron diffusely. Wires in other directions may differ: in our two tests on cubic metals, they gave up to 7% more in NiAl, and about twice as much in ReO₃.", "By Drude's formula, the resistivity is scaled from the plasma energy on the Fermi surface's mesh to the converged one. The mean free path isn't scaled, and its change with the mesh isn't given. With an eighth of the points on the mesh for the Fermi surface, the resistivity comes out within 1%, and the wire's differs by 1%. The full mesh's density of states is within 3% of the converged one. These numbers are from the run at 13, 38 and 94 Å. At q = (0.5, 0, 0.5) in the reciprocal axes of the cell that is given, where a distortion would double the primitive cell, the phonons are merely interpolated, so an instability there could be missed. The usual correction of the interpolated phonons, from a finer mesh of k-points, couldn't be had, so they are interpolated plainly, which can put λ a fifth or more off.", "The remaining notes are on the crystal's structure and ground state.", "The crystal lies 85 meV per atom above another structure of this formula, one from the Materials Project in space group Cmmm."]}, "run_times": {"this_property": ["r²SCAN single point, 2 runs (6 atoms): 6 s (96 k-points) and 14 s (972 k-points) on 4 vCPUs (Intel Xeon).", "r²SCAN relaxation (6 atoms, 441 k-points, 4 steps): 14 s on 4 vCPUs (Intel Xeon).", "r²SCAN DFPT electron–phonon coupling with its ground state, Boltzmann resistivity and Eliashberg equations (6 atoms, 324 k-points, 12-point q-mesh, 6,144-point fine k- and q-mesh): 9.8 min on 16 vCPUs (Intel Xeon).", "r²SCAN DFPT electron–phonon coupling with its ground state, Boltzmann resistivity and Eliashberg equations (6 atoms, 9×9×9 k-mesh, 3×3×3 q-mesh, 22×22×22 fine k- and q-mesh): 9.2 min on 60 vCPUs (Intel Xeon).", "r²SCAN DFPT electron–phonon coupling with its ground state, Boltzmann resistivity and Eliashberg equations, completed despite an imaginary phonon (6 atoms, 288 k-points, 36-point q-mesh, 7,776-point fine k- and q-mesh): 8.3 min on 60 vCPUs (Intel Xeon).", "Together these used 20 vCPU-hours."]}}